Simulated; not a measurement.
{"subject": "β-Ga₂O₃ with Ta on 2.5% of the Ga sites (9.5×10²⁰ cm⁻³)", "series": ["Dopants on 2.5% of the Ga sites of β-Ga₂O₃ (9.5×10²⁰ cm⁻³)", "Ta on Ga in β-Ga₂O₃"], "host": {"name": "β-Ga₂O₃", "space_group": "C2/m", "conventional_vectors_ang": {"a": [12.256, 0.0, 0.005], "b": [0.0, 3.04, 0.0], "c": [-1.389, 0.0, 5.641]}, "about": "Its lattice was relaxed beforehand in our DFT code, with r²SCAN.", "conduction_edge_at": "Γ", "valence_edge_at": "a point 0.70 Å⁻¹ from Γ"}, "cell": {"about": "One neutral dopant in a periodic cell with the undoped lattice, so the dopants form an ordered array, all of them substitutional, with no pairs, clusters or compensating defects. It doesn't show whether so much can be dissolved, or how much of it would be active in a real sample. In particular, one neutral dopant can't form a negative DX centre by taking another's electron.", "formula": "Ga39O60Ta", "nearest_dopants_apart_ang": 10.6, "vectors_ang": [[4.74, 7.599, 5.643], [-4.74, 7.599, -5.643], [-2.777, 0.0, 11.282]]}, "structure": {"method": "r²SCAN in VASP 6.6.1 (our patched build), on a k-mesh of 3×3×3, through Γ, with our own optimiser. PBEsol first relaxed 12 starts with no symmetry in a cell of 60 atoms: the dopant on each of the 2 distinct sites, and on the best one or two, with its neighbours moved out or in, with a bond broken in either of two ways, and shaken. r²SCAN then relaxed the lowest few there, each with the symmetry that it nearly had, and the best once more with no symmetry and a bond stretched. That search was repeated in a cell of 30 atoms, where free electrons cost more, and its best form, if new, was tried too. The lowest, and up to five others that might be lower at this concentration, were then relaxed in this cell. A form with less symmetry is taken only if it's lower by about 0.03 eV. In r²SCAN, a dopant whose valence differs from the replaced atom's began with a moment, and unless one is given lost it, or was lower without it. A hybrid's own relaxation, which wasn't run, might trap a carrier that this leaves free.", "known_error": "The search can miss a lower form for a dopant with two or more spare electrons. ", "site": "Ga 4i, beside 6 O", "point_group": "m", "keeps_the_site's_symmetry": true, "dopant's_move_ang": 0.04, "bonds_ang": ["O 1.967", "O 2.009", "O 2.009", "O 2.039", "O 2.144", "O 2.144"], "moment_bohr_magnetons": 0.99, "the_replaced_atom's_bonds_ang": ["O 1.938", "O 1.945", "O 1.945", "O 2.012", "O 2.073", "O 2.073"], "atoms_near_the_dopant_ang": ["Ta 0.000 0.000 0.000", "O 1.944 0.000 0.299", "O -0.358 1.612 1.145", "O -0.358 -1.611 1.144", "O -1.918 0.000 -0.692", "O 0.158 1.598 -1.421", "O 0.158 -1.598 -1.421", "Ga -0.006 3.130 -0.052", "Ga -0.006 -3.130 -0.051", "Ga -1.750 -1.562 -2.160", "Ga -1.750 1.562 -2.160", "O 1.079 0.000 3.137", "Ga 0.087 1.542 2.946", "Ga 0.087 -1.542 2.946", "Ga -3.302 0.000 0.604", "Ga 2.957 -1.564 0.593", "Ga 2.957 1.564 0.593", "O 2.454 0.000 -2.438", "Ga 1.485 1.535 -2.760", "Ga 1.485 -1.535 -2.760", "O -1.359 0.000 -3.248", "O 1.901 -3.044 0.301", "O 1.901 3.044 0.301", "O -2.738 0.000 2.349", "O -1.910 -3.046 -0.738", "O -1.910 3.046 -0.737"], "other_forms": [{"energy_over_it_eV": 0.8, "site": "Ga 4i, beside 4 O", "point_group": "m", "keeps_the_site's_symmetry": true, "dopant's_move_ang": 0.44, "bonds_ang": ["O 1.872", "O 1.912", "O 1.988", "O 1.988"], "moment_bohr_magnetons": 0.97}]}, "lattice_strain": {"method": "r²SCAN in VASP 6.6.1 (our patched build): the doped cell's stress, less the undoped cell's and corrected for the plane waves' cutoff and the forces left on its atoms, over the host's stiffness. This is the strain that would free the cell, to first order, averaged over the dopant's orientations. It includes the free carriers' own effect. The bands below are at the undoped lattice, and the gap's further change is the undoped host's under this strain, in r²SCAN.", "known_error": "Against measured lattices, for 17 dopants in Si, Ge, diamond, GaAs, GaSb and two oxides, the median error in the strain over the dopants' density was 0.25 Å³, or 9%, with every sign right, which passed our check. In those oxides, Nb's in SrTiO₃ was 1% too large, and Sn's in In₂O₃ 37% too small. It has no layered host.", "mean_linear_strain_percent": 0.41, "by_axis_percent": {"along a": 0.316, "along b": 0.578, "normal to a and b": 0.338}, "linear_strain_over_the_dopants'_density_ang3": 4.31, "gap's_further_change_eV": -0.097}, "bands": {"method": "Each method is a self-consistent run in VASP 6.6.1 (our patched build) on the structure above, with a Gaussian smearing of 0.08 eV and no spin–orbit coupling. Our own script unfolds its orbitals by projecting them on the host's Bloch states. A doped cell's band edge is where most of the weight of the host's edge state has gone, so the dopant's own states may lie in the gap beyond it. Where the dopant splits degenerate states, an edge or valley is the mean of those that fold onto one k-point of the cell. Changes are from the same cell with no dopant, and an edge's own shift is against the mean potential at the cores of the host's atoms beyond the dopant's neighbours. A share on an atom is that of the weight within all the atoms' spheres. Carriers count as free where over half of their orbital (or 35%, if that gives a whole number of them) lies on the host's few states nearest the edge, or nearly all on its nearest dozen, and the edge itself holds some. Two filled orbitals that share one such state evenly count as one. The plane waves reach 430 eV, with the PAW files Ga_d_GW, O_GW and Ta_pv. The undoped host's Fermi surface for that many carriers comes from fine k-meshes of its primitive cell, in the same method, at 0 K, and gives the rigid bands' values. The unfolded band's shift and slope at one pair of k-points then give the values with the dopant, and those with the same carriers in a uniform background in its place. Those points lie away from the array's Bragg planes, on HSE06's surface for the nearest of 0.5, 1, 2 or 3 carriers in the cell. An ordered array also slows an orbital just by mixing in the host's states that it folds nearby, as a random alloy wouldn't. So the slope is divided by that which the same mixture of up to 14 of the nearest would have in the rigid bands. The Fermi level and the edges keep the array's repulsion between those states, except among nearly level ones, whose mean is taken. The optical mass is ne²/ε₀ωp², with ωp unscreened, so a measured plasma edge lies lower by about √ε∞. It has no enhancement by phonons. None of these functionals has the carriers' dynamical screening, which narrows a real doped crystal's gap, and only the hybrid has part of their exchange. The absorption edge is the lowest vertical transition that the carriers don't block, whether or not it's allowed, with no excitons or band tails. The band that holds no carriers is taken to shift as its edge does. The array folds host states near the conduction edge onto each other, and the dopant's self-consistent potential mixes them. The scattering potential is the root-mean-square matrix element between those that first become nearly level, about 1.19 eV from the edge and 0.67 Å⁻¹ apart, times the cell's volume. Where a second band is nearly level at the same wavevector, the mean includes the element with it too, which may be zero by symmetry. In the Born approximation the rate of scattering between them goes as its square. It isn't a mobility, and says nothing of scattering between other states. It's left out where the dopant mixes them strongly with further levels. Levels are from the doped cell's valence edge, and their ranges are over the k-points that were run. The dopant's own are the states with over a quarter of their weight on it, within the energies that were looked at.", "known_error": "The masses missed our check against measured plasma energies: for 10 pairs of host and dopant, HSE06's median error was 32%, and the meta-GGAs' 19 to 34%. In HSE06, Mo in In₂O₃ got no mass, and counts as a miss. P in Ge was within 1%, Sn in In₂O₃ about 10% too light, C in GaAs 45% too heavy, and Nb in SrTiO₃ 65% too light. Two labs' masses for Al in ZnO themselves differ by a factor of 1.8. The rise of the absorption edge, or of the Fermi level over the valence edge, missed our check: for 10 donors in oxides and GaN, HSE06's was always above the measured one, by a median of 0.24 eV, or 82%, and the meta-GGAs' by 0.23 to 0.29 eV. It had the right order in 39 of the 41 pairs of one lab's samples that differ by over 0.05 eV. The gap's narrowing by carriers missed our check: for Si in β-Ga₂O₃ and Zn in GaAs, HSE06 gave only about 12% of that inferred from measurements, and the meta-GGAs about 5%. Which of a dopant's carriers are bound, and its own levels, weren't checked against measurements, and one dopant in a cell can't be a mixture of charge states. Mo on 6.25% of In₂O₃'s In sites has no free electrons here in HSE06, though measured Mo-doped films have 2 to 5×10²⁰ cm⁻³. In our tests on F in ZnO and Al in Si, a cutoff of 620 eV with finer grids moved the meta-GGAs' change of gap, Fermi level and mass by at most 1%. For Al in 54 atoms of Si, a finer k-mesh moved HSE06's by 3%, 1% and under 1%. The array's shape matters. For 147 dopants in two shapes of cell, scaled to one concentration, r²SCAN's change of gap differed by a median of 0.012 eV (28% of it), and for one in ten by over 0.04 eV, or more than its own size. Between two shapes of cell, for 120 donors and acceptors in r²SCAN, the dopant's effect on the Fermi level differed by a median of 0.006 eV (2% of its depth), and for one in ten by over 0.04 eV (9%). Its effect on the mass differed by under 4% of the mass for nine in ten. ", "r²SCAN, a meta-GGA": {"k_mesh": "3×3×3, through Γ", "spin": "It was started with a moment, and the array's moments are all parallel. An edge's level is the two spins' mean.", "outcome": "Each dopant gives 1 free electron to the host's conduction band, or 9.5×10²⁰ cm⁻³.", "moment_bohr_magnetons": {"cell": 0.99, "in_the_dopant's_sphere": 0.71, "in_its_neighbours'": 0.0}, "undoped_gap_eV": 2.964, "gap_change_eV": 0.05, "conduction_edge": {"shift_eV": 0.004, "weight_kept_percent": 93, "on_the_dopant_percent": 3.4, "minority_spin_over_majority_eV": 0.036}, "valence_edge": {"shift_eV": -0.046, "weight_kept_percent": 96, "on_the_dopant_percent": 0.0, "minority_spin_over_majority_eV": 0.001}, "free_electrons": {"with_the_dopant": {"fermi_level_above_the_conduction_edge_eV": 1.05, "fermi_level_above_the_valence_edge_eV": 4.064, "absorption_edge's_rise_eV": 1.102, "optical_mass_in_electron_masses": 0.437, "unscreened_plasma_energy_eV": 1.73}, "undoped_in_a_uniform_background": {"gap_change_eV": -0.012, "fermi_level_above_the_conduction_edge_eV": 1.046, "absorption_edge's_rise_eV": 1.036, "optical_mass_in_electron_masses": 0.425, "unscreened_plasma_energy_eV": 1.76}, "undoped_with_rigid_bands": {"fermi_level_above_the_conduction_edge_eV": 1.043, "absorption_edge's_rise_eV": 1.045, "optical_mass_in_electron_masses": 0.425, "optical_mass_by_axis": {"along a": 0.436, "along b": 0.424, "normal to a and b": 0.416}, "unscreened_plasma_energy_eV": 1.76, "states_at_the_fermi_level_per_eV_cm3": 1.7e+21}, "rigid_bands'_change_with_spin_orbit_coupling": {"fermi_level's_depth_eV": 0.0, "optical_mass_percent": 0}}, "band_at_the_fermi_surface": {"slope_over_the_undoped_band's": 0.97, "with_only_the_seven_nearest_put_down_to_the_array": 0.97, "with_the_array's_own_slowing": 0.96, "weight_kept_percent": 96, "on_the_dopant_percent": 2.4, "mostly_in_its_shell": "d", "on_the_replaced_atom_when_undoped_percent": 1.3}, "scattering_potential_for_electrons_eV_ang3": 14.0, "dopant's_own_levels": [{"shell": "d", "lies": "in the conduction band", "spin": "majority", "mean_eV": 3.37, "range_eV": [3.36, 3.43], "filled_percent": 100, "on_the_dopant_percent": 74}, {"shell": "d", "lies": "in the conduction band", "spin": "majority", "mean_eV": 4.68, "range_eV": [4.56, 4.93], "filled_percent": 0, "on_the_dopant_percent": 69}, {"shell": "d", "lies": "in the conduction band", "spin": "minority", "mean_eV": 5.15, "range_eV": [4.93, 5.43], "filled_percent": 0, "on_the_dopant_percent": 64}], "energies_looked_at_eV": [-1.2, 6.5]}, "TASK, a meta-GGA made for band gaps": {"k_mesh": "3×3×3, through Γ", "spin": "It was started with a moment, and the array's moments are all parallel. An edge's level is the two spins' mean.", "outcome": "Each dopant gives 1 free electron to the host's conduction band, or 9.5×10²⁰ cm⁻³.", "moment_bohr_magnetons": {"cell": 1.01, "in_the_dopant's_sphere": 0.78, "in_its_neighbours'": -0.06}, "undoped_gap_eV": 4.059, "gap_change_eV": 0.054, "conduction_edge": {"shift_eV": 0.007, "weight_kept_percent": 92, "on_the_dopant_percent": 3.5, "split_in_the_majority_spin_between": [{"shift_eV": -0.468, "weight_percent": 7}, {"shift_eV": 0.013, "weight_percent": 92}], "minority_spin_over_majority_eV": -0.011}, "valence_edge": {"shift_eV": -0.047, "weight_kept_percent": 96, "on_the_dopant_percent": 0.0, "minority_spin_over_majority_eV": 0.0}, "free_electrons": {"with_the_dopant": {"fermi_level_above_the_conduction_edge_eV": 0.945, "fermi_level_above_the_valence_edge_eV": 5.058, "absorption_edge's_rise_eV": 1.002, "optical_mass_in_electron_masses": 0.463, "unscreened_plasma_energy_eV": 1.68}, "undoped_in_a_uniform_background": {"gap_change_eV": -0.034, "fermi_level_above_the_conduction_edge_eV": 0.976, "absorption_edge's_rise_eV": 0.945, "optical_mass_in_electron_masses": 0.437, "unscreened_plasma_energy_eV": 1.73}, "undoped_with_rigid_bands": {"fermi_level_above_the_conduction_edge_eV": 0.971, "absorption_edge's_rise_eV": 0.974, "optical_mass_in_electron_masses": 0.438, "optical_mass_by_axis": {"along a": 0.456, "along b": 0.433, "normal to a and b": 0.427}, "unscreened_plasma_energy_eV": 1.73, "states_at_the_fermi_level_per_eV_cm3": 1.8e+21}}, "band_at_the_fermi_surface": {"slope_over_the_undoped_band's": 0.95, "with_only_the_seven_nearest_put_down_to_the_array": 0.94, "with_the_array's_own_slowing": 0.94, "weight_kept_percent": 89, "on_the_dopant_percent": 5.7, "mostly_in_its_shell": "d", "on_the_replaced_atom_when_undoped_percent": 1.3}, "impurity_bands_in_the_gap": [{"spin": "majority", "mean_eV": 3.65, "range_eV": [3.64, 3.66], "filled_percent": 100, "on_the_dopant_percent": 78, "on_its_neighbours_percent": 10, "can_hold_electrons": 1}], "dopant's_own_levels": [{"shell": "d", "lies": "in the gap", "spin": "majority", "mean_eV": 3.65, "range_eV": [3.64, 3.66], "filled_percent": 100, "on_the_dopant_percent": 78}, {"shell": "d", "lies": "in the conduction band", "spin": "majority", "mean_eV": 5.17, "range_eV": [5.16, 5.19], "filled_percent": 0, "on_the_dopant_percent": 72}, {"shell": "d", "lies": "in the conduction band", "spin": "majority", "mean_eV": 5.2, "range_eV": [5.18, 5.21], "filled_percent": 0, "on_the_dopant_percent": 77}, {"shell": "d", "lies": "in the conduction band", "spin": "minority", "mean_eV": 6.08, "range_eV": [5.69, 6.41], "filled_percent": 0, "on_the_dopant_percent": 64}], "energies_looked_at_eV": [-1.2, 7.6]}, "LAK, a meta-GGA made for gaps and bonding": {"k_mesh": "3×3×3, through Γ", "spin": "It was started with a moment, and the array's moments are all parallel. An edge's level is the two spins' mean.", "outcome": "Each dopant gives 1 free electron to the host's conduction band, or 9.5×10²⁰ cm⁻³.", "moment_bohr_magnetons": {"cell": 0.99, "in_the_dopant's_sphere": 0.72, "in_its_neighbours'": 0.01}, "undoped_gap_eV": 3.245, "gap_change_eV": 0.02, "conduction_edge": {"shift_eV": -0.025, "weight_kept_percent": 59, "on_the_dopant_percent": 19.0, "split_in_the_majority_spin_between": [{"shift_eV": -0.078, "weight_percent": 59}, {"shift_eV": 0.151, "weight_percent": 40}], "minority_spin_over_majority_eV": 0.106}, "valence_edge": {"shift_eV": -0.045, "weight_kept_percent": 96, "on_the_dopant_percent": 0.0, "minority_spin_over_majority_eV": 0.001}, "free_electrons": {"with_the_dopant": {"fermi_level_above_the_conduction_edge_eV": 1.062, "fermi_level_above_the_valence_edge_eV": 4.328, "absorption_edge's_rise_eV": 1.084, "optical_mass_in_electron_masses": 0.436, "unscreened_plasma_energy_eV": 1.73}, "undoped_in_a_uniform_background": {"gap_change_eV": -0.005, "fermi_level_above_the_conduction_edge_eV": 1.026, "absorption_edge's_rise_eV": 1.023, "optical_mass_in_electron_masses": 0.426, "unscreened_plasma_energy_eV": 1.75}, "undoped_with_rigid_bands": {"fermi_level_above_the_conduction_edge_eV": 1.024, "absorption_edge's_rise_eV": 1.026, "optical_mass_in_electron_masses": 0.427, "optical_mass_by_axis": {"along a": 0.436, "along b": 0.425, "normal to a and b": 0.419}, "unscreened_plasma_energy_eV": 1.75, "states_at_the_fermi_level_per_eV_cm3": 1.7e+21}}, "band_at_the_fermi_surface": {"slope_over_the_undoped_band's": 0.98, "with_only_the_seven_nearest_put_down_to_the_array": 0.98, "with_the_array's_own_slowing": 0.97, "weight_kept_percent": 97, "on_the_dopant_percent": 1.7, "mostly_in_its_shell": "d", "on_the_replaced_atom_when_undoped_percent": 1.3}, "scattering_potential_for_electrons_eV_ang3": 15.0, "dopant's_own_levels": [{"shell": "d", "lies": "in the conduction band", "spin": "majority", "mean_eV": 3.33, "range_eV": [3.21, 3.44], "filled_percent": 100, "on_the_dopant_percent": 76}, {"shell": "d", "lies": "in the conduction band", "spin": "majority", "mean_eV": 4.91, "range_eV": [4.83, 5.03], "filled_percent": 0, "on_the_dopant_percent": 72}, {"shell": "d", "lies": "in the conduction band", "spin": "minority", "mean_eV": 5.47, "range_eV": [5.22, 5.79], "filled_percent": 0, "on_the_dopant_percent": 64}], "energies_looked_at_eV": [-1.2, 6.8]}, "no_result": {"HSE06": "It wasn't run in this cell."}, "agreement": "The methods agree on the number of free carriers. At the undoped lattice the gap widens in r²SCAN, TASK and LAK. Against the rigid bands', the optical mass changes by no more than 8% in r²SCAN, TASK and LAK."}, "run_times": ["PBEsol relaxation of a doped cell in VASP, 24 runs (30 to 60 atoms): 61 to 1,608 s each on 8 vCPUs (AMD EPYC, Intel Xeon).", "r²SCAN relaxation of a doped cell in VASP, 17 runs (30 to 100 atoms): 833 to 8,908 s each on 32 vCPUs (AMD EPYC, Intel Xeon).", "r²SCAN bands of the doped cell in VASP (100 atoms): 2,702 s on 32 vCPUs (AMD EPYC).", "r²SCAN bands of the undoped cell in VASP (100 atoms): 1,295 s on 32 vCPUs (AMD EPYC).", "r²SCAN bands of the undoped cell with carriers in a uniform background in VASP (100 atoms): 778 s on 32 vCPUs (Intel Xeon).", "TASK bands of the doped cell in VASP (100 atoms): 2,610 s on 32 vCPUs (AMD EPYC).", "TASK bands of the undoped cell in VASP (100 atoms): 990 s on 32 vCPUs (AMD EPYC).", "TASK bands of the undoped cell with carriers in a uniform background in VASP (100 atoms): 1,483 s on 32 vCPUs (AMD EPYC).", "LAK bands of the doped cell in VASP (100 atoms): 1,603 s on 32 vCPUs (AMD EPYC).", "LAK bands of the undoped cell in VASP (100 atoms): 1,536 s on 32 vCPUs (AMD EPYC).", "LAK bands of the undoped cell with carriers in a uniform background in VASP (100 atoms): 1,179 s on 32 vCPUs (AMD EPYC).", "r²SCAN stress of the doped cell in VASP (100 atoms): 3,152 s on 32 vCPUs (AMD EPYC).", "r²SCAN stress of the undoped cell in VASP (100 atoms): 1,698 s on 32 vCPUs (AMD EPYC)."]}